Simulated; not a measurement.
{"formula": "YAl2", "space_group": "Fd-3m", "property": "the elastic constants, and the bulk, shear and Young's moduli", "method": {"name": "small strains, starting from the crystal as relaxed in PBE+D3", "program": "our DFT code", "run_in": "PBE+D3", "as_run": ["Our DFT code strained the relaxed crystal, in PBE+D3."], "in_general": "The cell is strained slightly along each independent direction, its atoms are relaxed, and the elastic constants are read from the stresses, in the ground state's own method and magnetic order. The moduli are Hill's means for a dense polycrystal at 0 K. They say how a perfect crystal gives at first, and nothing of when it yields or breaks. Our DFT code, VASP or ABINIT gives the forces and stresses, and our own scripts fit the constants to them. Outside our DFT code they also relax the atoms, and they correct VASP's stress for its cutoff."}, "notes": ["Our DFT code strained the relaxed crystal, in PBE+D3."], "structure": {"origin_choice": 2, "cell": {"a": 7.781}, "sites": [["Y", "8a", 0.125, 0.125, 0.125], ["Al", "16d", 0.5, 0.5, 0.5]], "relaxed_in": "PBE+D3", "starting_structure": "a calculated one from the Materials Project"}, "values": {"bulk_modulus_in_GPa": 86, "shear_modulus_in_GPa": 68, "Young's_modulus_in_GPa": 161}, "notes_on_the_results": {"notes": ["Elastic constants in GPa (atoms relaxed under strains of about 2%): C₁₁ = 188, C₁₂ = 35.2, C₄₄ = 62.4.", "A polycrystal, by Hill's mean: bulk modulus 86.0 GPa, shear modulus 67.6 GPa, Young's modulus 161 GPa, Poisson's ratio 0.19."]}, "run_times": {"this_calculation": ["Our DFT code, PBE+D3 relaxation in a fixed cell for the elastic constants, 2 runs (6 atoms, 12×12×12 k-mesh, 3 steps): 16 to 20 s each on 16 vCPUs (Intel Xeon)."]}}